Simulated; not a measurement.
{"material": "amorphous SiO₂/largely crystalline HfO₂ with an oxide layer of 50% Ca and 50% U", "family": "dipole layers between amorphous silica and largely crystalline hafnia", "design": {"dopant": "U", "codopant": "Ca", "share": 50}, "added_cations_1e14_per_cm2": {"Ca": 3.63, "U": 3.63}, "method": "Learned potentials made this structure. NEP89 quenched the two films, and PET-MAD relaxed them, and then, with every mass set to 25 u, melted the middle of the stack at 5000 K, held it at 3200 K for 4.5 ps, cooled it to 1400 K in 9 ps and then to 100 K, and relaxed it. r²SCAN at 500 eV (PAW, Γ point, dipole correction) then relaxed it for up to 12 steps, towards 0.12 eV/Å. Atoms tagged 0 stayed where the potentials put them, and those tagged 2 moved as one body. The undoped stacks' and crystalline oxides' values were calculated beforehand in the DFT code, with the same PAW files. A threshold shift is the vacuum step of a blank, which is the same stack with a layer of HfO₂, less this stack's.", "check_against_measurements": "This method missed its check: for six elements, differences between mean shifts were 0.32 V off, where 0.25 was allowed and predicting no change gives 0.44. That supports a large change's direction, and not its size. The other quantities are unchecked. No measured shift was compared for Ca. No measured shift was compared for U.", "limits": "There is no silicon channel, gate metal or fixed charge, and the layer was put at the interface by hand. The potentials have no explicit long-range electrostatics. PET-MAD's energies favour large dipoles more than r²SCAN's do, so it probably exaggerates differences between layers. The slab's free faces can set its gap. The melt's height is fixed by an assumed volume for each oxide, which the added thickness mostly repeats.", "note": "This is one small glass. Its step scatters from glass to glass by 0.6 to 1.2 V, depending on the layer, so only the mean of many is a prediction. A state's shares are as the DFT code divides it among the atoms, and another division would give other shares.", "zero_of_the_shifts": "The blank only adds HfO₂ to HfO₂, which should shift nothing, yet its vacuum step lies 0.26 ± 0.05 V from that of the stack with no layer, for an unknown cause. So the zero of these shifts is unsure by about that much, and those from the blank were mostly more negative than the measured ones.", "threshold_shift_of_all_cells_V": {"mean": -0.321, "standard_error": 0.074, "cells": 124, "mean_from_the_stack_with_no_layer": -0.041}, "r2SCAN": {"vacuum_step_hafnia_less_silica_eV": 0.171, "slab_gap_eV": 0.672, "highest_filled_state_shares": {"O": 0.96, "Si": 0.0, "Hf": 0.04, "U": 0.0, "Ca": 0.0}, "lowest_empty_state_shares": {"O": 0.1, "Si": 0.0, "Hf": 0.0, "U": 0.89, "Ca": 0.0}, "threshold_shift_V": -1.873, "largest_force_left_eV_per_angstrom": 0.067, "dopants": {"Ca": {"effective_coordination_number": 5.15, "oxygen_bond_angstrom": 2.375, "share_of_its_oxygens_on_Si": 0.61, "share_of_its_oxygens_on_Hf": 0.39}, "U": {"effective_coordination_number": 4.23, "oxygen_bond_angstrom": 1.989, "share_of_its_oxygens_on_Si": 0.25, "share_of_its_oxygens_on_Hf": 0.5}}, "Si_O_Si_bridges": 41, "oxygens_on_one_Si": 14, "O_O_bonds": 0}, "structure_from_the_learned_potentials": {"cell_angstrom": [10.5, 10.5, 30.0], "elements": "O O O O O Si Si Si Si O Si Si O O O O O O O O Si Si O O Si Si O O O O Si O O Si Si O O Si O O Si Si Si Si O Si O O O O O O Si Si O O O Si O O O O O Si O O O O O Si O O Hf O Hf Hf Hf Hf O O O O O O O O O O O Hf O O O O O O O O O O O O O O Hf Hf Hf O O O O O Hf Hf Hf O O O O O Hf Hf Hf Hf Hf Hf O Hf O Hf Hf O O O O O Hf Hf O O Hf O O O O O U O O O U U O Ca Ca O U O Ca O O O Ca O O O O O", "tags": "011010011110010011100101011000111100001111111011100001110000000000111001221111211121211221222121121212211212212121211212122122221122111121222112111111111111111111111111", "positions_angstrom": [[1.5, 6.109, 8.799], [0.442, 6.898, 12.264], [8.47, 8.428, 17.034], [9.453, 1.032, 5.472], [6.724, 6.018, 9.968], [4.208, 8.184, 6.478], [9.647, 2.476, 6.267], [5.271, 5.636, 10.618], [0.684, 8.276, 11.385], [4.776, 10.165, 11.452], [7.905, 4.933, 9.632], [3.072, 6.487, 8.666], [7.533, 4.379, 8.169], [9.904, 9.354, 15.151], [8.498, 3.562, 5.854], [2.8, 2.696, 7.792], [3.177, 2.478, 12.527], [0.558, 1.798, 11.861], [0.203, 3.542, 16.284], [9.347, 2.106, 7.83], [7.524, 4.675, 6.582], [1.417, 5.56, 12.665], [7.769, 8.031, 7.911], [2.353, 1.881, 10.09], [6.704, 9.218, 7.941], [10.492, 6.642, 9.08], [6.745, 10.208, 20.815], [3.265, 4.152, 5.707], [8.193, 6.123, 6.198], [9.105, 8.671, 5.671], [1.922, 2.628, 11.501], [4.427, 10.078, 17.155], [9.373, 0.592, 9.991], [6.334, 2.895, 10.957], [9.963, 10.041, 5.984], [0.976, 9.902, 5.464], [5.645, 8.907, 6.756], [2.952, 1.328, 8.656], [6.434, 1.412, 10.284], [4.77, 3.936, 14.23], [0.793, 4.886, 15.587], [8.36, 8.855, 15.422], [9.891, 0.647, 11.569], [4.558, 2.576, 13.422], [9.415, 5.55, 9.629], [2.338, 2.895, 6.235], [10.444, 6.169, 16.183], [2.307, 8.441, 11.223], [5.174, 3.994, 10.507], [3.351, 7.867, 7.831], [0.69, 3.065, 6.103], [9.98, 10.101, 7.606], [4.397, 5.188, 6.345], [5.4, 0.15, 10.059], [6.01, 9.278, 9.414], [5.265, 6.225, 12.112], [5.934, 4.643, 6.142], [2.359, 10.478, 6.079], [3.961, 5.355, 7.914], [3.424, 9.337, 5.658], [2.252, 0.192, 7.712], [2.692, 1.472, 5.485], [4.458, 0.77, 8.92], [8.807, 7.499, 6.804], [10.143, 7.243, 7.667], [4.354, 6.725, 5.73], [10.491, 7.962, 9.988], [1.591, 4.292, 11.601], [7.741, 3.669, 10.657], [9.003, 0.622, 8.388], [7.481, 0.161, 7.958], [0.082, 9.659, 11.937], [3.955, 4.878, 24.107], [5.105, 3.127, 24.532], [8.33, 5.104, 20.271], [5.28, 10.436, 19.042], [3.437, 0.096, 15.451], [0.315, 8.328, 20.417], [10.355, 3.137, 24.536], [7.385, 2.329, 15.843], [6.633, 6.481, 20.89], [1.726, 2.997, 20.885], [2.663, 3.135, 24.482], [9.744, 1.425, 17.319], [5.425, 4.879, 22.718], [7.942, 7.325, 14.933], [7.46, 10.092, 15.023], [5.424, 8.38, 22.715], [10.351, 10.136, 24.531], [2.694, 3.098, 16.886], [7.909, 10.134, 24.481], [7.951, 8.384, 22.524], [5.426, 1.382, 22.713], [0.615, 4.979, 13.954], [2.66, 10.132, 24.478], [4.578, 2.604, 16.924], [3.963, 5.556, 20.166], [2.704, 1.387, 22.523], [4.697, 1.166, 14.228], [2.702, 8.386, 22.519], [7.422, 4.897, 13.316], [5.102, 10.131, 24.528], [5.1, 6.629, 24.53], [8.417, 3.835, 18.322], [5.362, 6.354, 19.115], [1.29, 10.137, 23.005], [2.521, 1.141, 20.302], [7.953, 4.883, 22.526], [10.351, 6.633, 24.532], [1.893, 4.203, 18.422], [7.908, 6.637, 24.481], [2.959, 9.295, 13.862], [6.543, 3.131, 23.006], [7.642, 8.275, 20.302], [1.293, 3.137, 23.007], [1.19, 10.131, 20.915], [5.928, 2.471, 12.466], [7.955, 1.386, 22.525], [5.938, 8.429, 19.156], [7.912, 3.134, 24.483], [2.146, 4.904, 20.308], [3.952, 8.38, 24.104], [9.203, 8.384, 24.109], [7.814, 1.476, 20.382], [6.539, 6.631, 23.007], [9.206, 4.883, 24.11], [2.658, 6.636, 24.474], [3.958, 1.38, 24.107], [9.231, 6.94, 20.669], [2.973, 8.601, 17.964], [6.541, 10.132, 23.006], [0.174, 8.386, 22.719], [1.099, 8.224, 18.616], [6.824, 1.285, 18.602], [2.379, 4.789, 15.841], [3.398, 9.728, 19.545], [9.206, 1.386, 24.11], [8.484, 6.41, 16.789], [0.176, 1.39, 22.719], [2.704, 4.881, 22.521], [1.288, 6.635, 23.003], [10.242, 4.513, 19.854], [5.78, 4.405, 18.508], [0.174, 4.885, 22.717], [2.725, 6.438, 13.071], [4.409, 1.487, 19.951], [10.386, 2.905, 18.448], [1.765, 1.649, 18.44], [9.198, 9.358, 19.669], [5.574, 8.504, 13.308], [6.562, 3.183, 17.266], [6.128, 5.742, 14.204], [1.356, 6.642, 20.91], [10.319, 9.766, 17.536], [1.124, 8.01, 14.729], [9.692, 1.773, 19.994], [3.969, 8.22, 12.41], [4.86, 6.657, 15.051], [9.233, 1.218, 14.93], [7.08, 5.134, 16.164], [4.005, 6.986, 17.829], [7.688, 6.384, 18.669], [6.55, 0.193, 13.114], [3.941, 6.476, 10.075], [2.246, 1.594, 15.639], [8.729, 0.877, 12.637], [7.201, 3.287, 20.812], [2.039, 9.265, 16.319]]}, "structure_after_r2SCAN": {"cell_angstrom": [10.5, 10.5, 30.0], "elements": "O O O O O Si Si Si Si O Si Si O O O O O O O O Si Si O O Si Si O O O O Si O O Si Si O O Si O O Si Si Si Si O Si O O O O O O Si Si O O O Si O O O O O Si O O O O O Si O O Hf O Hf Hf Hf Hf O O O O O O O O O O O Hf O O O O O O O O O O O O O O Hf Hf Hf O O O O O Hf Hf Hf O O O O O Hf Hf Hf Hf Hf Hf O Hf O Hf Hf O O O O O Hf Hf O O Hf O O O O O U O O O U U O Ca Ca O U O Ca O O O Ca O O O O O", "tags": "011010011110010011100101011000111100001111111011100001110000000000111001221111211121211221222121121212211212212121211212122122221122111121222112111111111111111111111111", "positions_angstrom": [[1.5, 6.109, 8.799], [0.385, 6.816, 12.292], [8.377, 8.219, 17.048], [9.453, 1.032, 5.472], [6.713, 5.965, 10.006], [4.208, 8.184, 6.478], [9.647, 2.476, 6.267], [5.252, 5.572, 10.63], [0.632, 8.201, 11.42], [4.72, 10.067, 11.439], [7.893, 4.882, 9.652], [3.072, 6.487, 8.666], [7.533, 4.379, 8.169], [9.853, 9.131, 15.189], [8.498, 3.562, 5.854], [2.8, 2.696, 7.792], [3.122, 2.39, 12.545], [0.53, 1.713, 11.858], [0.078, 3.294, 16.247], [9.347, 2.106, 7.83], [7.524, 4.675, 6.582], [1.35, 5.464, 12.682], [7.769, 8.031, 7.911], [2.33, 1.85, 10.084], [6.704, 9.218, 7.941], [10.475, 6.611, 9.077], [6.664, 9.882, 20.844], [3.265, 4.152, 5.707], [8.193, 6.123, 6.198], [9.105, 8.671, 5.671], [1.883, 2.554, 11.511], [4.389, 9.817, 17.192], [9.354, 0.565, 9.99], [6.302, 2.83, 10.985], [9.963, 10.041, 5.984], [0.976, 9.902, 5.464], [5.645, 8.907, 6.756], [2.952, 1.328, 8.656], [6.412, 1.345, 10.316], [4.704, 3.78, 14.295], [0.701, 4.656, 15.628], [8.3, 8.65, 15.438], [9.849, 0.583, 11.58], [4.494, 2.439, 13.453], [9.406, 5.501, 9.616], [2.338, 2.895, 6.235], [10.359, 5.936, 16.25], [2.254, 8.361, 11.256], [5.148, 3.936, 10.516], [3.351, 7.867, 7.831], [0.69, 3.065, 6.103], [9.98, 10.101, 7.606], [4.397, 5.188, 6.345], [5.361, 0.099, 10.072], [5.996, 9.253, 9.4], [5.226, 6.143, 12.135], [5.934, 4.643, 6.142], [2.359, 10.478, 6.079], [3.961, 5.355, 7.914], [3.424, 9.337, 5.658], [2.252, 0.192, 7.712], [2.692, 1.472, 5.485], [4.458, 0.77, 8.92], [8.807, 7.499, 6.804], [10.143, 7.243, 7.667], [4.354, 6.725, 5.73], [10.442, 7.901, 10.018], [1.533, 4.21, 11.612], [7.711, 3.604, 10.657], [9.003, 0.622, 8.388], [7.481, 0.161, 7.958], [0.027, 9.591, 11.946], [3.883, 4.526, 24.146], [5.033, 2.774, 24.571], [8.225, 4.786, 20.33], [5.216, 10.138, 19.106], [3.419, -0.111, 15.513], [0.248, 7.985, 20.453], [10.283, 2.784, 24.575], [7.287, 2.106, 15.837], [6.548, 6.134, 20.91], [1.636, 2.652, 20.906], [2.591, 2.782, 24.522], [9.677, 1.171, 17.325], [5.354, 4.526, 22.757], [7.868, 7.119, 14.944], [7.423, 9.896, 15.005], [5.353, 8.027, 22.755], [10.28, 9.783, 24.57], [2.616, 2.829, 16.922], [7.838, 9.782, 24.52], [7.88, 8.031, 22.563], [5.354, 1.029, 22.752], [0.577, 4.904, 13.993], [2.589, 9.779, 24.518], [4.502, 2.325, 16.954], [3.874, 5.241, 20.163], [2.633, 1.034, 22.563], [4.624, 1.009, 14.225], [2.631, 8.033, 22.558], [7.343, 4.679, 13.358], [5.03, 9.778, 24.568], [5.028, 6.276, 24.57], [8.341, 3.557, 18.34], [5.272, 6.072, 19.141], [1.219, 9.784, 23.045], [2.443, 0.81, 20.357], [7.882, 4.53, 22.565], [10.279, 6.28, 24.571], [1.768, 3.916, 18.457], [7.837, 6.284, 24.521], [2.973, 9.089, 13.89], [6.472, 2.778, 23.045], [7.569, 7.942, 20.352], [1.222, 2.784, 23.047], [1.123, 9.783, 20.946], [5.854, 2.379, 12.476], [7.883, 1.033, 22.564], [5.861, 8.118, 19.204], [7.84, 2.782, 24.522], [2.074, 4.573, 20.378], [3.881, 8.027, 24.143], [9.132, 8.031, 24.148], [7.748, 1.134, 20.435], [6.468, 6.278, 23.046], [9.135, 4.53, 24.149], [2.587, 6.283, 24.514], [3.886, 1.028, 24.146], [9.154, 6.591, 20.718], [2.912, 8.323, 17.97], [6.47, 9.779, 23.045], [0.103, 8.033, 22.758], [1.046, 7.949, 18.643], [6.743, 1.011, 18.634], [2.285, 4.525, 15.892], [3.332, 9.417, 19.561], [9.135, 1.033, 24.15], [8.397, 6.198, 16.835], [0.105, 1.037, 22.759], [2.632, 4.528, 22.561], [1.217, 6.282, 23.042], [10.146, 4.148, 19.927], [5.723, 4.119, 18.545], [0.103, 4.532, 22.756], [2.673, 6.334, 13.064], [4.327, 1.173, 20.014], [10.319, 2.62, 18.503], [1.683, 1.365, 18.463], [9.122, 9.008, 19.702], [5.541, 8.429, 13.27], [6.504, 2.913, 17.303], [6.082, 5.57, 14.244], [1.277, 6.297, 20.936], [10.244, 9.514, 17.625], [1.064, 7.769, 14.775], [9.616, 1.398, 19.981], [3.942, 8.08, 12.421], [4.817, 6.569, 15.018], [9.221, 1.052, 15.001], [7.002, 4.911, 16.207], [3.938, 6.702, 17.83], [7.625, 6.122, 18.698], [6.523, 0.116, 13.133], [3.946, 6.452, 10.077], [2.173, 1.34, 15.666], [8.689, 0.809, 12.648], [7.146, 2.943, 20.839], [2.014, 9.033, 16.317]]}, "run_times": ["melt and quench of 2 cells with the learned potential PET-MAD, 64 runs (168 atoms): 3,967 to 7,503 s each on 4 vCPUs (AMD EPYC).", "r²SCAN relaxation, 128 runs (168 atoms): 435 to 2,648 s each on 16 vCPUs (AMD EPYC, Intel Xeon).", "HSE06 single point, 4 runs (168 atoms): 721 to 2,052 s each on 16 vCPUs (AMD EPYC, Intel Xeon)."]}